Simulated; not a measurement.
{"formula": "KInZrBr6", "space_group": "P-31c", "property": "Bader charges", "method": {"name": "r²SCAN+rVV10, with Bader's analysis of the density", "program": "our DFT code", "known_error": "In our tests on over 100 crystals, our DFT code's and VASP's mean charges of an element differed by 0.01 e in the median, and by about 0.3 e at most, in perchlorates, where our DFT code's match a calculation with all the electrons."}, "notes": ["A Bader charge is not an oxidation state: in a salt it's usually smaller, and in an alloy it also counts how the atoms share the space.", "Our own script averages the atoms' charges, and gives any maximum of the density on a bond between two like atoms of a non-metal or metalloid to those atoms.", "The remaining notes are on the crystal's structure and ground state.", "The gap of a halide in r²SCAN+rVV10 is typically 25 to 35% too narrow, by our tests."], "values": {"mean_charges_e": {"K": 0.86, "In": 0.79, "Zr": 2.26, "Br": -0.65}, "mean_basin_volumes_Å3": {"K": 22.3, "In": 31.1, "Zr": 12.8, "Br": 41.2}}, "structure": {"cell": {"a": 7.762, "c": 12.317}, "sites": [["K", "2b", 0, 0, 0], ["In", "2c", "1/3", "2/3", 0.25], ["Zr", "2d", "2/3", "1/3", 0.25], ["Br", "12i", 0.0548, 0.3895, 0.6271]], "relaxed_in": "r²SCAN+rVV10", "starting_structure": "a calculated one from the Alexandria database"}, "ground_state": {"method": "r²SCAN+rVV10", "program": "our DFT code", "energy_above_hull_meV_per_atom": 51, "magnetic_order": "none"}, "notes_on_the_results": {"notes": ["The basins leave out 3% of the cell, where the density is under 0.001 electrons per bohr³."]}, "run_times": {"this_property": ["Our DFT code, r²SCAN+rVV10 single point with Bader charges (18 atoms, 75 k-points): 15 s on 16 vCPUs (Intel Xeon)."]}}